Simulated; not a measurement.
{"formula": "WTeS", "space_group": "F-43m", "property": "plasma frequency and Fermi velocity", "method": {"name": "r²SCAN", "program": "The DFT code and BoltzTraP2 26.3.1", "known_error": "In our tests on 28 metals, its plasma frequencies missed the measured ones by 13% in the median and were mostly too high, most of all in the magnets Fe and FeSn, at 1.7 and 2.6 times the measured."}, "notes": ["BoltzTraP2 interpolated the bands from 35 irreducible k-points. The sums over the Fermi surface are at 300 K, without spin–orbit coupling. The plasma frequency is Drude's, unscreened. All electrons are taken to have one mean free path λ, which isn't calculated. Correlations that make electrons heavier are left out.", "These are the figures of the magnetic order that is given, and can change much with that order."], "caution": "The crystal's structure or ground state is in some doubt; see the notes after the results.", "structure": {"cell": {"a": 10.289}, "sites": [["W", "16e", 0.0973, 0.0973, 0.0973], ["Te", "16e", 0.3708, 0.3708, 0.3708], ["S", "16e", 0.8714, 0.8714, 0.8714]], "relaxed_in": "r²SCAN", "starting_structure": "a calculated one from the Alexandria database"}, "values": {"plasma_frequency_eV": 2.04, "rms_fermi_velocity_1e5_m_per_s": 2.4, "resistivity_times_mean_free_path_1e-16_ohm_m2": 30.4, "spin_polarisation_of_current_percent": 50}, "ground_state": {"method": "r²SCAN", "program": "dft", "energy_above_hull_meV_per_atom": 78, "magnetic_order": "ferromagnetic"}, "notes_on_the_results": {"notes": ["The mean plasma frequency is 1.77 eV for the majority spin and 1.03 eV for the minority spin, which add in squares. In these sums the two spins have 0.43 and 0.20 states per eV and atom, with root-mean-square velocities of 2.52 and 2.13 × 10⁵ m/s. With one relaxation time, the current's spin polarisation is 50%, in favour of the majority spin.", "The remaining notes are on the crystal's structure and ground state.", "DFT often gives a metal weak moments that the real one lacks, so this one's may not be real.", "The moments vanish in a run with spin–orbit coupling, so the magnetic order that is given may exist only without it."]}, "run_times": {"this_property": ["r²SCAN single point with band energies, 3 runs (12 atoms, 7×7×7 k-mesh, spin-polarised): from 11 s (bands at 35 k-points) to 82 s (bands at 320 k-points) on 16 vCPUs (AMD EPYC), summing to 1.8 min.", "BoltzTraP2, band interpolation and Boltzmann transport, 2 runs (12 atoms, 10 bands): 4 s (20 irreducible k-points) and 4 s (35 irreducible k-points) on 4 vCPUs (Intel Xeon).", "Together these used 29 vCPU-minutes."]}}